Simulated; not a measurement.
{"formula": "C20H17NO", "space_group": "P-1", "property": "spin–orbit splittings at the band edges", "method": {"name": "r²SCAN with spin–orbit coupling", "program": "dft", "known_error": "In our tests on 11 semiconductors with no atom heavier than tellurium, r²SCAN's split-off energies were typically 5% under the measured ones (in Carrier and Wei, arXiv:cond-mat/0403409), while its gaps are usually too narrow, and its spin splittings have had only one test against measurement (Sakano et al., arXiv:1205.3005)."}, "notes": ["The bands, and so the gap, were made self-consistent with spin–orbit coupling, with no atom moved.", "The crystal has an inversion, which with time reversal keeps every level twofold, so no band's spins are split.", "Coordinates of k are in the reciprocal axes of the conventional cell.", "The remaining notes are on the crystal's structure and ground state.", "In a crystal of molecules, the gap in r²SCAN+rVV10 was typically 35 to 45% narrower than by G₀W₀ in our tests."], "structure": {"cell": {"a": 7.635, "b": 10.1, "c": 11.23, "alpha": 115.61, "beta": 111.42, "gamma": 90.59}, "sites": [["C", "2i", 0.0509, 0.4271, 0.1219], ["C", "2i", 0.0648, 0.6421, 0.3857], ["C", "2i", 0.0966, 0.4732, 0.7088], ["C", "2i", 0.1005, 0.5827, 0.8401], ["C", "2i", 0.1809, 0.9081, 0.801], ["C", "2i", 0.2101, 0.5443, 0.2156], ["C", "2i", 0.2175, 0.6506, 0.3485], ["C", "2i", 0.2206, 0.0585, 0.6793], ["C", "2i", 0.2432, 0.0512, 0.8051], ["C", "2i", 0.2649, 0.481, 0.6731], ["C", "2i", 0.2831, 0.2028, 0.5593], ["C", "2i", 0.2865, 0.3421, 0.559], ["C", "2i", 0.2862, 0.0775, 0.4401], ["C", "2i", 0.2928, 0.1914, 0.6881], ["C", "2i", 0.2797, 0.9482, 0.19], ["C", "2i", 0.2952, 0.0867, 0.3221], ["C", "2i", 0.3073, 0.3531, 0.4451], ["C", "2i", 0.3123, 0.2276, 0.3286], ["C", "2i", 0.3334, 0.1823, 0.9358], ["C", "2i", 0.397, 0.3111, 0.9352], ["H", "2i", 0.045, 0.3447, 0.018], ["H", "2i", 0.0719, 0.7236, 0.49], ["H", "2i", 0.0573, 0.836, 0.7011], ["H", "2i", 0.1437, 0.9288, 0.8917], ["H", "2i", 0.1462, 0.9611, 0.5746], ["H", "2i", 0.1313, 0.9115, 0.1082], ["H", "2i", 0.2256, 0.6726, 0.9126], ["H", "2i", 0.2959, 0.8441, 0.8072], ["H", "2i", 0.2853, 0.9701, 0.4401], ["H", "2i", 0.3158, 0.4612, 0.4473], ["H", "2i", 0.3288, 0.5525, 0.1862], ["H", "2i", 0.3441, 0.7387, 0.4241], ["H", "2i", 0.3282, 0.2408, 0.2421], ["H", "2i", 0.3174, 0.8556, 0.2135], ["H", "2i", 0.3567, 0.1851, 0.0381], ["H", "2i", 0.3708, 0.9683, 0.1416], ["H", "2i", 0.467, 0.4142, 0.0361], ["O", "2i", 0.376, 0.5998, 0.7276], ["N", "2i", 0.3805, 0.3163, 0.8151]], "relaxed_in": "r²SCAN+rVV10", "starting_structure": "a measured one from the Crystallography Open Database"}, "values": {"r²SCAN_gap_without_the_coupling_eV": 3.18, "r²SCAN_gap_with_the_coupling_eV": 3.18, "valence_top_at": "zone-boundary point k = (0.5, 0, 0)", "conduction_bottom_at": "near k = (0.17, 0.22, 0.13)", "valence_spin_splitting_meV": 0, "valence_spin_splitting_coefficient_α_eV_Å": 0, "conduction_spin_splitting_meV": 0, "conduction_spin_splitting_coefficient_α_eV_Å": 0}, "ground_state": {"method": "r²SCAN+rVV10", "program": "dft", "energy_above_hull_meV_per_atom": 167, "magnetic_order": "none"}, "notes_on_the_results": {"notes": ["Without the coupling, neither edge is a threefold level that lies clear of the other bands, so no split-off energy is given.", "The remaining notes are on the crystal's structure and ground state.", "Its volume ends 9% smaller than in the measured structure from which it began. The calculation leaves out thermal and zero-point expansion."]}, "run_times": {"this_property": ["r²SCAN single point, 2 runs (78 atoms): 7 s (18 k-points) and 20 s (64 k-points) on 16 vCPUs (AMD EPYC).", "r²SCAN single point with band energies, 3 runs (78 atoms, 18 k-points): from 10 s (bands at 15 k-points) to 18 s (bands at 65 k-points) on 16 vCPUs (AMD EPYC), summing to 45 s.", "r²SCAN+SOC single point with band energies (78 atoms, 18 k-points, with a search for the band edges over many further k-points): 22 s on 16 vCPUs (AMD EPYC).", "Together these used 25 vCPU-minutes."]}}